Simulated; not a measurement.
{"formula": "Rb2U3MoO12", "space_group": "C2/m", "property": "band gap", "method": {"name": "HSE06, without phonons or spin–orbit coupling", "program": "dft", "known_error": "In our one test on a magnet of a 4d or 5d metal HSE06's gap was about 2 eV wider than the measured one, and in 44 magnetic insulators of 3d metals it missed by 0.7 eV on average."}, "notes": ["The least direct gap is taken within one spin.", "Spin–orbit coupling, which is left out, may narrow this gap, as it does those of UO₃'s forms by 0.4 to 1.0 eV (Wei et al., 2025).", "Without it, HSE06's gaps for four of those are 0.3 to 1.3 eV wider than the measured ones.", "An atomic sphere holds only a third to three quarters of a 4d or 5d ion's spin.", "Coordinates of k are in the reciprocal axes of the conventional cell.", "The remaining notes are on the crystal's structure and ground state.", "The gap in r²SCAN+U may be too narrow, but a U on Mo or W can also open a gap in a crystal that is really a metal.", "r²SCAN+U can choose the wrong magnetic order, or give one to a crystal that really has none.", "With a U, an order of the d orbitals can distort a crystal far more than it really does."], "caution": "Some of these results are doubtful; see the notes after them.", "values": {"band_gap_eV": 1.23, "gap_type": "indirect", "valence_top_at": "Γ", "conduction_bottom_at": "zone-boundary point k = (1, 0, −0.5)", "least_direct_gap_eV": 1.42, "least_direct_gap_at": "zone-boundary point k = (0.5, 0.5, 0)", "band_gap_with_spin_orbit_eV": null, "sizes_of_the_largest_moments_within_atomic_spheres_μB": {"Mo": 1.0}}, "structure": {"cell": {"a": 12.959, "b": 7.88, "c": 7.577, "beta": 122.33}, "sites": [["Rb", "4i", 0.3709, 0, 0.1394], ["U", "2a", 0, 0, 0], ["U", "4f", 0.25, 0.25, 0.5], ["Mo", "2c", 0, 0, 0.5], ["O", "4i", 0.0615, 0, 0.8151], ["O", "4i", 0.3213, 0, 0.5555], ["O", "8j", 0.1219, 0.1807, 0.5634], ["O", "8j", 0.1305, 0.1947, 0.1844]], "relaxed_in": "r²SCAN+U (U = 1 eV on uranium and 2.7 eV on Mo)", "starting_structure": "a calculated one from the Alexandria database"}, "ground_state": {"method": "r²SCAN+U", "program": "dft", "energy_above_hull_meV_per_atom": 92, "band_gap_eV": 1.0, "band_gap_with_spin_orbit_eV": 0.8, "magnetic_order": "ferromagnetic"}, "notes_on_the_results": {"notes": ["Both edges belong to the majority spin.", "HSE06 can hold up moments and open a false gap in a compound of a 4d or 5d metal that is really a metal, as many ruthenates and molybdates are.", "HSE06 with spin–orbit coupling isn't set up here for magnets. The change that the coupling makes in r²SCAN+U would leave a gap of 1.04 eV, but what it does to this partly filled shell there needn't hold in HSE06.", "The remaining notes are on the crystal's structure and ground state.", "The crystal's structure is within 0.1 Å of space group R-3m.", "The crystal's relaxation began in space group R-3m with 18 atoms in the primitive cell, and didn't keep that symmetry."]}, "run_times": {"this_property": ["HSE06 single point with band energies, 2 runs (18 atoms, 3×3×3 k-mesh, bands at 5 k-points, spin-polarised): 3.1 to 8.8 min each on 16 vCPUs.", "PBEsol+U single point, 2 runs (18 atoms, 2×2×2 k-mesh, spin-polarised): 44 to 48 s each on 4 vCPUs (Intel Xeon).", "PBEsol+U search for the lowest filling of the orbitals (18 atoms, 2×2×2 k-mesh, spin-polarised, light settings): 4.2 min on 4 vCPUs (Intel Xeon).", "Together these used 3.6 vCPU-hours."]}}